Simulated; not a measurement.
{"formula": "Ag4InF8", "space_group": "R-3m", "property": "magnetic ordering temperature, exchange couplings and magnons", "method": {"name": "r²SCAN linear response, with a classical Monte Carlo", "program": "The DFT code and UppASD 6.0.2"}, "notes": ["These values belong to the calculated collinear order, which may well not be the real one, and another order would have others.", "The spins are turned slightly, with all the electrons free to relax, and the energy is mapped on E = −Σ J e·e over pairs of unit vectors, so a positive J favours parallel spins.", "The Curie–Weiss temperature is much rougher than an ordering temperature, and can have the wrong sign where couplings compete.", "A coupling's neighbours are the number of such pairs that an atom of its first site has, on average.", "An element's sites are numbered as they come in the structure.", "The remaining notes are on the crystal's structure and ground state.", "Without a U, r²SCAN can turn an insulating oxide or halide with moments into a metal.", "r²SCAN can give a metal moments that are too large, or that the real one lacks, and can choose the wrong order."], "caution": "Some of these results are doubtful; see the notes after them.", "values": {"curie_temperature_K": 55, "mean_field_temperature_K": 213, "curie_weiss_temperature_K": 100, "model_keeps_the_order": true, "magnon_bandwidth_meV": 1730, "spin_wave_stiffness_meV_Å2": 140, "exchange_stiffness_pJ_per_m": 0.25, "mean_spins_with_what_they_induce_μB": {"Ag2": 0.27, "F1": 0.1}, "chief_couplings": [{"pair": "Ag2–F1", "distance_Å": 2.18, "neighbours": 2, "J_meV": 22.1}, {"pair": "Ag2–Ag2", "distance_Å": 3.38, "neighbours": 4, "J_meV": -1.1}, {"pair": "Ag2–Ag2", "distance_Å": 5.86, "neighbours": 4, "J_meV": -0.6}, {"pair": "Ag2–Ag2", "distance_Å": 6.76, "neighbours": 4, "J_meV": 0.8}, {"pair": "Ag2–Ag2", "distance_Å": 6.76, "neighbours": 2, "J_meV": 0.1}, {"pair": "Ag2–Ag2", "distance_Å": 6.87, "neighbours": 2, "J_meV": 0.05}, {"pair": "Ag2–Ag2", "distance_Å": 6.87, "neighbours": 4, "J_meV": 0.01}, {"pair": "F1–F1", "distance_Å": 4.35, "neighbours": 3, "J_meV": 1.5}]}, "structure": {"cell": {"a": 6.762, "c": 16.941}, "sites": [["Ag", "3a", 0, 0, 0], ["Ag", "9e", 0.5, 0, 0], ["In", "3b", 0, 0, 0.5], ["F", "6c", 0, 0, 0.2765], ["F", "18h", 0.1447, 0.8553, 0.5737]], "relaxed_in": "r²SCAN", "starting_structure": "a calculated one from the Alexandria database"}, "ground_state": {"method": "r²SCAN", "program": "dft", "energy_above_hull_meV_per_atom": 127, "magnetic_order": "ferromagnetic", "kind_of_order_is_decided_in_this_method": false}, "notes_on_the_results": {"notes": ["No d or f shell in it has a moment of over 0.25 μB, so the model takes the atoms with the largest moments for its spins. Such moments needn't act as rigid spins, so its temperatures may be far off.", "An oxide or a halide without a gap is often a false metal, whose couplings can be far from the real crystal's.", "In this calculation it is a metal. Divalent silver is like divalent copper, for which KCuF₃ came out over four times too warm, and it has hardly been tested here.", "All of one atom's couplings add up to: Ag2 +40.7, F1 +71.1 meV. The model fades them out between 12 and 24 Å, and each sum is of the faded ones, though the chief couplings are given whole.", "In the model this order is stable against every small turn, so no spiral, canting or other order lies lower.", "In one direction its order has next to no stiffness, since its layers or chains are hardly coupled or since couplings cancel, and a lone layer or chain of such spins never quite orders. So the Monte Carlo's figure is only an estimate: the temperature at which the order spreads across the finite sample that was simulated, or across one of its layers. Whether and where the real crystal orders would depend on its anisotropy and on quantum fluctuations, which are left out.", "The magnons are from linear spin-wave theory without anisotropy. Their stiffness is the geometric mean of three principal values that run from 9.2 to 550 meV Å². The higher magnons would be broadened by the electrons' spin flips. The model holds these small moments at a fixed size, so its magnons may be far off.", "The response is on a k-mesh of 432 points, with a smearing of 0.1 eV.", "Moments this small change their size as they turn, which the model leaves out, so the temperatures may be wrong by a factor of two or more.", "A metal's distant couplings converge slowly. In our test on 142 metals of up to 16 atoms, by the force theorem, a k-mesh 1.5 times as fine, with the couplings faded out by 36 Å, changed the mean-field temperature by a median 1%. It changed those stiffnesses and magnon speeds that we would give as values by a median 3%, and one in ten by over 14%, and it reversed the order's stability against small turns in 9 of the metals.", "The remaining notes are on the crystal's structure and ground state.", "The magnetic order is undecided, since the lowest states are too close to rank with confidence.", "The ground state's Fermi level lies about 0.2 eV below a gap of about 1.0 eV, with 1 hole between them for every 13 atoms."]}, "run_times": {"this_property": ["r²SCAN single point (13 atoms, 4×4×4 k-mesh, spin-polarised, light settings): 7 s on 4 vCPUs (AMD EPYC).", "r²SCAN single point with exchange couplings (13 atoms, 432 k-points, spin-polarised): 32 min on 8 vCPUs (Intel Xeon).", "UppASD, classical Heisenberg Monte Carlo temperature scan with the model's ground state and spin waves (5 spins and 3,205 couplings per cell, supercells of some thousands of spins): 15 min on 2 vCPUs (AMD EPYC).", "Together these used 4.7 vCPU-hours."]}}